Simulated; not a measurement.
{"series": "added X (3.1 per nm², or 1/4 for each (1×1) cell of the unreconstructed face), on bare Al(100)", "what_changes": "the halogen X", "about": "These values are gathered from the members' own records, and the series may have further members that aren't given here. A pair of members is compared in the methods that have both. The methods disagree on it if two put it in opposite orders, each by more than any stated margin, and it's otherwise too close to tell if one is within that margin. Signs are counted likewise. A percentage is null where the mean size is within the margin. Agreement between methods doesn't show that they're right.", "quantities": [{"quantity": "the mean energy of 1/2 X₂(g) → X(surface), in eV", "methods_and_checks": ["r²SCAN+rVV10, on the lowest structures that a search on learned potentials and DFT's relaxations found. A mean or a change counts from the starting surface. RPBE and rev-vdW-DF2 are single points on the r²SCAN+rVV10 structures and lattice, and of those only rev-vdW-DF2 has dispersion. The cell keeps the untreated lattice, so a modified layer can be strained. Energies have no zero-point, thermal or spin–orbit terms, and none is a barrier. Against measurements, r²SCAN+rVV10 overbound atoms on metals by a mean 12% of their bonds (28% for halogens), where RPBE erred by 5%, and its shifts of levels were off by 38%. Both missed our marks."], "members": [{"member": "F", "note": "Back bonds broken in the cell: 8. Added atoms that lie beneath a neighbour: 2. Atoms other than H, N, O, S and halogens that lie over 1.2 Å from the starting places that they best match: 1 Al (up to 2.3 Å; 1 lifted by over 1.5 Å, and at most 2.2).", "r²SCAN+rVV10": -4.64, "RPBE": -4.13, "rev-vdW-DF2": -4.45}, {"member": "Cl", "note": "Back bonds broken in the cell: 14. Added atoms that lie beneath a neighbour: 0. Atoms other than H, N, O, S and halogens that lie over 1.2 Å from the starting places that they best match: 2 Al (up to 4.7 Å; 2 lifted by over 1.5 Å, and at most 2.0). New bonds among the surface's own atoms: 3 Al–Al.", "r²SCAN+rVV10": -2.36, "RPBE": -1.96, "rev-vdW-DF2": -2.21}, {"member": "Br", "note": "Back bonds broken in the cell: 13. Added atoms that lie beneath a neighbour: 0. Atoms other than H, N, O, S and halogens that lie over 1.2 Å from the starting places that they best match: 2 Al (up to 4.8 Å; 2 lifted by over 1.5 Å, and at most 1.6). New bonds among the surface's own atoms: 6 Al–Al.", "r²SCAN+rVV10": -2.04, "RPBE": -1.61, "rev-vdW-DF2": -1.86}, {"member": "I", "note": "Back bonds broken in the cell: 13. Added atoms that lie beneath a neighbour: 0. Atoms other than H, N, O, S and halogens that lie over 1.2 Å from the starting places that they best match: 2 Al (up to 4.8 Å; 2 lifted by over 1.5 Å, and at most 1.6). New bonds among the surface's own atoms: 6 Al–Al.", "r²SCAN+rVV10": -1.58, "RPBE": -1.13, "rev-vdW-DF2": -1.42}], "agreement": {"margin": 0.03, "all methods": {"on_each_member's_sign": {"agree": 4, "disagree": 0}, "on_each_pair's_order": {"agree": 6, "disagree": 0}}, "RPBE against r²SCAN+rVV10": {"on_each_member's_sign": {"agree": 4, "disagree": 0}, "on_each_pair's_order": {"agree": 6, "disagree": 0}, "mean_difference": 0.447, "mean_absolute_difference_as_percent_of_the_mean_size": 16.9, "mean_absolute_difference_in_changes_between_members_as_percent_of_their_mean_size": 3.7}, "rev-vdW-DF2 against r²SCAN+rVV10": {"on_each_member's_sign": {"agree": 4, "disagree": 0}, "on_each_pair's_order": {"agree": 6, "disagree": 0}, "mean_difference": 0.17, "mean_absolute_difference_as_percent_of_the_mean_size": 6.4, "mean_absolute_difference_in_changes_between_members_as_percent_of_their_mean_size": 1.5}}}, {"quantity": "the change of the work function, in eV", "methods_and_checks": ["r²SCAN+rVV10, on the lowest structures that a search on learned potentials and DFT's relaxations found. A mean or a change counts from the starting surface. RPBE and rev-vdW-DF2 are single points on the r²SCAN+rVV10 structures and lattice, and of those only rev-vdW-DF2 has dispersion. The cell keeps the untreated lattice, so a modified layer can be strained. Energies have no zero-point, thermal or spin–orbit terms, and none is a barrier. Against measurements, r²SCAN+rVV10 overbound atoms on metals by a mean 12% of their bonds (28% for halogens), where RPBE erred by 5%, and its shifts of levels were off by 38%. Both missed our marks. A rebuilt layer's shift of levels depends on the structure that its search ended in, which all the methods share. In 76 such layers a second search moved it by a mean 22% (0.24 eV) in r²SCAN+rVV10, and by up to 2 eV, with a change of sign. It moved 78 plain overlayers' shifts by a mean 4%, and seven of those by 0.05 to 0.5 eV."], "members": [{"member": "F", "r²SCAN+rVV10": 0.16, "RPBE": 0.18, "rev-vdW-DF2": 0.2}, {"member": "Cl", "r²SCAN+rVV10": 0.77, "RPBE": 0.79, "rev-vdW-DF2": 0.8}, {"member": "Br", "r²SCAN+rVV10": 0.63, "RPBE": 0.63, "rev-vdW-DF2": 0.64}, {"member": "I", "r²SCAN+rVV10": 0.46, "RPBE": 0.47, "rev-vdW-DF2": 0.48}], "agreement": {"margin": 0.03, "all methods": {"on_each_member's_sign": {"agree": 4, "disagree": 0}, "on_each_pair's_order": {"agree": 6, "disagree": 0}}, "RPBE against r²SCAN+rVV10": {"on_each_member's_sign": {"agree": 4, "disagree": 0}, "on_each_pair's_order": {"agree": 6, "disagree": 0}, "mean_difference": 0.0125, "mean_absolute_difference_as_percent_of_the_mean_size": 2.5, "mean_absolute_difference_in_changes_between_members_as_percent_of_their_mean_size": 3.5}, "rev-vdW-DF2 against r²SCAN+rVV10": {"on_each_member's_sign": {"agree": 4, "disagree": 0}, "on_each_pair's_order": {"agree": 6, "disagree": 0}, "mean_difference": 0.025, "mean_absolute_difference_as_percent_of_the_mean_size": 5.0, "mean_absolute_difference_in_changes_between_members_as_percent_of_their_mean_size": 5.0}}}, {"quantity": "the energy to take off AlX(g), in eV", "methods_and_checks": ["r²SCAN+rVV10. Each value is one local removal from the lowest structure that a search found, with ligands from within 5 Å. What stays behind was only relaxed, so a value is an upper bound, and can jump by several eV between members with the atom that was within reach and how well its hole heals. All the methods share those structures, so their agreement doesn't make such a jump a trend in etching. None has been checked against a measurement. RPBE and rev-vdW-DF2 are single points on the r²SCAN+rVV10 structures and lattice, and of those only rev-vdW-DF2 has dispersion. The cell keeps the untreated lattice, so a modified layer can be strained. Energies have no zero-point, thermal or spin–orbit terms, and none is a barrier."], "members": [{"member": "F", "note": "Bonds cut: 8 Al–Al and 2 Al–F. It had none of its 1 ligand, and took 1 from other atoms.", "r²SCAN+rVV10": 2.66, "RPBE": 1.73, "rev-vdW-DF2": 2.03}, {"member": "Cl", "note": "Bonds cut: 1 Al–Al and 2 Al–Cl. It had 1 of its 1 ligand already.", "r²SCAN+rVV10": 2.3, "RPBE": 1.48, "rev-vdW-DF2": 1.84}, {"member": "Br", "note": "Bonds cut: 4 Al–Al. It had 1 of its 1 ligand already.", "r²SCAN+rVV10": 2.37, "RPBE": 1.58, "rev-vdW-DF2": 1.84}, {"member": "I", "note": "Bonds cut: 4 Al–Al. It had 1 of its 1 ligand already.", "r²SCAN+rVV10": 2.46, "RPBE": 1.56, "rev-vdW-DF2": 1.95}], "agreement": {"margin": 0.03, "all methods": {"on_each_member's_sign": {"agree": 4, "disagree": 0}, "on_each_pair's_order": {"agree": 4, "disagree": 0, "too_close_to_tell": 2}}, "RPBE against r²SCAN+rVV10": {"on_each_member's_sign": {"agree": 4, "disagree": 0}, "on_each_pair's_order": {"agree": 5, "disagree": 0, "too_close_to_tell": 1}, "mean_difference": -0.86, "mean_absolute_difference_as_percent_of_the_mean_size": 35.1, "mean_absolute_difference_in_changes_between_members_as_percent_of_their_mean_size": 42.7}, "rev-vdW-DF2 against r²SCAN+rVV10": {"on_each_member's_sign": {"agree": 4, "disagree": 0}, "on_each_pair's_order": {"agree": 5, "disagree": 0, "too_close_to_tell": 1}, "mean_difference": -0.532, "mean_absolute_difference_as_percent_of_the_mean_size": 21.8, "mean_absolute_difference_in_changes_between_members_as_percent_of_their_mean_size": 45.3}}}, {"quantity": "the energy to take off AlX₃(g), in eV", "methods_and_checks": ["r²SCAN+rVV10. Each value is one local removal from the lowest structure that a search found, with ligands from within 5 Å. What stays behind was only relaxed, so a value is an upper bound, and can jump by several eV between members with the atom that was within reach and how well its hole heals. All the methods share those structures, so their agreement doesn't make such a jump a trend in etching. None has been checked against a measurement. RPBE and rev-vdW-DF2 are single points on the r²SCAN+rVV10 structures and lattice, and of those only rev-vdW-DF2 has dispersion. The cell keeps the untreated lattice, so a modified layer can be strained. Energies have no zero-point, thermal or spin–orbit terms, and none is a barrier."], "members": [{"member": "F", "note": "Bonds cut: 3 Al–F. It had 3 of its 3 ligands already.", "r²SCAN+rVV10": 2.37, "RPBE": 1.31, "rev-vdW-DF2": 2.04}, {"member": "Cl", "note": "Bonds cut: 1 Al–Al and 2 Al–Cl. It had 3 of its 3 ligands already. With the rest in its lowest known form it would be 1.44 eV in r²SCAN+rVV10.", "r²SCAN+rVV10": 1.66, "RPBE": 0.72, "rev-vdW-DF2": 1.55}, {"member": "Br", "note": "Bonds cut: 4 Al–Al and 4 Al–Br. It had 1 of its 3 ligands, and took 2 from other atoms.", "r²SCAN+rVV10": 1.87, "RPBE": 0.73, "rev-vdW-DF2": 1.59}, {"member": "I", "note": "Bonds cut: 4 Al–Al and 4 Al–I. It had 1 of its 3 ligands, and took 2 from other atoms. With the rest in its lowest known form it would be 2.05 eV in r²SCAN+rVV10.", "r²SCAN+rVV10": 2.21, "RPBE": 0.84, "rev-vdW-DF2": 1.89}], "agreement": {"margin": 0.03, "all methods": {"on_each_member's_sign": {"agree": 4, "disagree": 0}, "on_each_pair's_order": {"agree": 5, "disagree": 0, "too_close_to_tell": 1}}, "RPBE against r²SCAN+rVV10": {"on_each_member's_sign": {"agree": 4, "disagree": 0}, "on_each_pair's_order": {"agree": 5, "disagree": 0, "too_close_to_tell": 1}, "mean_difference": -1.13, "mean_absolute_difference_as_percent_of_the_mean_size": 55.6, "mean_absolute_difference_in_changes_between_members_as_percent_of_their_mean_size": 55.5}, "rev-vdW-DF2 against r²SCAN+rVV10": {"on_each_member's_sign": {"agree": 4, "disagree": 0}, "on_each_pair's_order": {"agree": 6, "disagree": 0}, "mean_difference": -0.26, "mean_absolute_difference_as_percent_of_the_mean_size": 12.8, "mean_absolute_difference_in_changes_between_members_as_percent_of_their_mean_size": 28.3}}}]}